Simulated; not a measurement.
{"formula": "Cs3LiCr2Br9", "space_group": "P-3m1", "property": "band gap", "method": {"name": "HSE06, without phonons or spin–orbit coupling", "program": "dft", "known_error": "In our tests on 44 magnetic insulators of 3d metals, HSE06 missed the measured gap, mostly an edge of absorption, by 0.7 eV on average, and was usually too wide."}, "notes": ["The least direct gap is taken within one spin.", "HSE06 can hold up moments and open a false gap in a compound that is really a metal, as many with one d electron or a mixed valence are.", "The remaining notes are on the crystal's structure and ground state.", "r²SCAN+U+rVV10 can choose the wrong magnetic order, or give one to a crystal that really has none."], "caution": "The crystal's structure or ground state is in some doubt; see the notes after the results.", "structure": {"cell": {"a": 7.477, "c": 9.18}, "sites": [["Cs", "1a", 0, 0, 0], ["Cs", "2d", "1/3", "2/3", 0.3387], ["Li", "1b", 0, 0, 0.5], ["Cr", "2d", "1/3", "2/3", 0.8305], ["Br", "3e", 0.5, 0, 0], ["Br", "6i", 0.1708, 0.8292, 0.6755]], "relaxed_in": "r²SCAN+U+rVV10 (U = 1 eV on Cr)", "starting_structure": "a calculated one from the Alexandria database"}, "values": {"band_gap_eV": 0.38, "gap_type": "indirect", "valence_top_at": "Γ", "conduction_bottom_at": "L", "least_direct_gap_eV": 0.47, "least_direct_gap_at": "L", "sizes_of_the_largest_moments_within_atomic_spheres_μB": {"Cr": 3.29}}, "ground_state": {"method": "r²SCAN+U+rVV10", "program": "dft", "energy_above_hull_meV_per_atom": 42, "band_gap_eV": 0.18, "magnetic_order": "ferromagnetic", "kind_of_order_is_decided_in_this_method": false}, "notes_on_the_results": {"notes": ["Both edges belong to the majority spin.", "The remaining notes are on the crystal's structure and ground state.", "The magnetic order is undecided, since an order that lay near or below parallel spins in rougher runs has no final run on this structure.", "A distortion to a lower symmetry strains the crystal by up to 0.3% and shifts atoms by up to 0.08 Å, which is averaged out in the structure that is given."]}, "run_times": {"this_property": ["HSE06 single point with band energies, 3 runs (15 atoms, 3×3×3 k-mesh, spin-polarised): from 22 s (bands at 7 k-points) to 28 s (bands at 12 k-points) on 32 vCPUs (AMD EPYC), summing to 76 s.", "PBEsol+U single point, 2 runs (15 atoms, 8 k-points, spin-polarised): 5 to 6 s each on 4 vCPUs (AMD EPYC).", "PBEsol+U search for the lowest filling of the orbitals (15 atoms, 8 k-points, spin-polarised, light settings): 34 s on 4 vCPUs (AMD EPYC).", "Together these used 44 vCPU-minutes."]}}